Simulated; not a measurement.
{"formula": "PbFeCr2F8", "space_group": "P-1", "property": "magnetic ground state among collinear orders", "method": {"name": "r²SCAN+U (U = 2.5 eV on Fe and 1 eV on Cr)", "program": "dft", "known_error": "On oxides and halides with a U in our tests, it told rightly whether a magnet has a net moment or is an antiferromagnet in 158 of 184, missed measured ordered moments by 0.3 μB on average, and gave an order to 10 of 11 that really have none. Its competing phases and elements may have used any of our builds. Put on one zero, their energies agreed within 0.13 meV per atom in nine of ten, but about one magnetic run in fifty ended in another state."}, "notes": ["The moments are spins alone, and a site's is that within a sphere whose radius is about 0.4 of its atom's shortest bond.", "The values with spin–orbit coupling rest on a further run, with no atom moved and the spins started along c. All the others leave it out.", "In our tests on five chlorides and bromides, the gap in r²SCAN with a U was up to 1.5 eV too narrow. We have tested no fluoride, whose gap may be several eV too narrow.", "With spin–orbit coupling a gap in r²SCAN+U is usually too narrow, so it needn't be nearer the real one than the gap without."], "caution": "Some of these results are doubtful; see the notes after them.", "structure": {"cell": {"a": 4.429, "b": 5.032, "c": 7.584, "alpha": 84.54, "beta": 90.97, "gamma": 86.9}, "sites": [["Pb", "1a", 0, 0, 0], ["Fe", "1b", 0, 0, 0.5], ["Cr", "2i", 0.477, 0.4959, 0.2768], ["F", "2i", 0.1379, 0.7593, 0.3005], ["F", "2i", 0.1739, 0.7626, 0.7355], ["F", "2i", 0.3374, 0.259, 0.4798], ["F", "2i", 0.4304, 0.2719, 0.9354]], "relaxed_in": "r²SCAN+U (U = 2.5 eV on Fe and 1 eV on Cr)", "starting_structure": "a calculated one from the Alexandria database"}, "values": {"magnetic_order": "ferrimagnetic", "kind_of_order_is_decided_in_this_method": false, "net_moment_μB_per_formula_unit": 4.0, "magnetisation_T": 0.28, "site_moments_μB": {"Fe": -3.48, "Cr": 3.05}, "with_spin_orbit": {"sizes_of_spin_moments_μB": {"Fe": 3.48, "Cr": 3.05}, "net_spin_moment_μB_per_formula_unit": 4.0}, "without_it_on_the_same_k_points": {"sizes_of_spin_moments_μB": {"Fe": 3.48, "Cr": 3.05}, "net_spin_moment_μB_per_formula_unit": 4.0}, "list_of_orders": [{"order": "the ground state's order (spins opposed in none of the Cr–Cr pairs at 3.39 Å, all of the Cr–Fe pairs at 3.59 Å, all at 3.67 Å, all at 3.76 Å and none of the Cr–Cr pairs at 4.20 Å)", "energy_meV_per_magnetic_atom": -8.0}, {"order": "spins opposed in none of the Cr–Cr pairs at 3.39 Å, all of the Cr–Fe pairs at 3.59 Å, all at 3.67 Å, all at 3.76 Å and all of the Cr–Cr pairs at 4.20 Å", "energy_meV_per_magnetic_atom": -7.9}, {"order": "spins opposed in none of the Cr–Cr pairs at 3.39 Å, none of the Cr–Fe pairs at 3.59 Å, all at 3.67 Å, none at 3.76 Å and none of the Cr–Cr pairs at 4.20 Å", "energy_meV_per_magnetic_atom": -4.6}, {"order": "spins opposed in all of the Cr–Cr pairs at 3.39 Å, none of the Cr–Fe pairs at 3.59 Å, none at 3.67 Å, all at 3.76 Å and none of the Cr–Cr pairs at 4.20 Å", "energy_meV_per_magnetic_atom": -4.4}, {"order": "parallel spins", "energy_meV_per_magnetic_atom": 0}]}, "ground_state": {"method": "r²SCAN+U", "program": "dft", "energy_above_hull_meV_per_atom": 93}, "notes_on_the_results": {"notes": ["By their coarse meshes of k-points, the list's energies can be several meV off.", "The crystal's relaxation moved far from the starting structure.", "The lowest calculated mixture of competing phases rests on the fitted energy of Fe, with which that metal's compounds are usually off by 0.1 eV for each of its atoms, and seldom by over 0.3. Alloys and other metal-rich compounds of Fe are left out in r²SCAN+U, and one of them might lower the mixture.", "The magnetic order is undecided, since the lowest states are too close to rank with confidence. One of them has opposed spins and no net moment, and the values are for another. Spins are parallel out to 3.39 Å, and opposed in all of the Cr–Fe pairs at 3.59 Å and in all at 3.67 Å.", "This is the lowest state found from 22 collinear starts. The list's distances and energies, per Fe or Cr atom, are from rougher runs with fewer k-points, on the structure relaxed from parallel spins. With the full k-points, and relaxed only where that promised a gain, this state lies 8.0 meV per Fe or Cr atom below parallel spins. Relaxing this order promised next to no gain, so its structure is the one to which the parallel start relaxed. The gap depends on the order: in r²SCAN+U and on the same k-points, another state, with opposed spins and no net moment, has a gap that is 0.14 eV wider. The list leaves out further states, from −4.4 up.", "The electrons with a U may settle in several states, and this is the lowest that a search found in this cell."]}}